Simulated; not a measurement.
{"series": "Guests put into the same voids of amorphous TiB₂, in which only the guest changes", "guest": "B", "host": "amorphous TiB₂", "what": "One extra B atom, put in turn into each cell's roomiest void and the roomiest that lies 4.5 Å or more from that, and the lowest way that was found out of the place in which it comes to rest. That can be the site of a host atom, which it has pushed away. These are single hops, often uphill or with neighbours moving too, and not a path across the film.", "method": "Plane-wave PAW DFT in our DFT code, in neutral cells at the host's own lattice, with a Gaussian smearing of 0.1 eV and no vibrational terms. r²SCAN relaxed the atoms to about 0.025 eV/Å, and ran climbing-image elastic bands to 0.06, at the one k-point (¼, ¼, ¼) and without the program's default test that a top has only one unstable direction. Its energies are single points with a search for lower electronic states, on a shifted 2×2×2 mesh, with a smooth cutoff centred on 510 eV, and are extrapolated to no smearing. PBEsol and RPBE have the same structures, scaled to the host's volume in that functional, with no relaxation or search of their own, so a very low barrier can come out negative. They start from r²SCAN's state, or for a foreign guest from V to Ni afresh, with a moment on it.", "search": "The learned potential PET-MAD-S 1.6 let the guest fall, up to six times, to any lower state that it found within 2 Å or behind a barrier under 0.3 eV. It then pulled it in up to 16 directions until it rested in a well 2 Å or more away, and relaxed up to six of those paths. r²SCAN ran up to four of the lowest. From r²SCAN's start, another learned potential then made bands to up to 32 points around the guest, and r²SCAN ran up to three of the lowest. Where r²SCAN met a lower start, both searches proposed again from there, for up to six rounds in all. r²SCAN's lowest band from the last start that moves the guest 1.8 Å or more is given, with any that ends in a well preferred.", "definitions": "The solution energy is the cell's with the guest, less the host's and that of an atom of the guest's element. Where the host relaxed to a lower state once the guest was taken out, that state is the reference (host_settled_by_eV). The barrier is the path's top over its start, and the top over the element is the sum of those two. Any settling of the glass along the path counts in its top and end. An element's reference is its crystal, relaxed in each functional: α-rhombohedral B. A rate is (kT/h) exp(−barrier/kT), with that prefactor assumed, for a guest that is already at the start. It ignores the hop back, and so is no rate of diffusion. Neighbours lie within 0.45 Å of the sum of the two covalent radii. Charges and volumes are Bader's, and are null where the program warned of unstable basins at or beside the guest, and for Be, whose charges proved erratic. Moments are Hirshfeld's, and in a host that is otherwise no magnet a small one on the cell alone may be an artefact. atoms_near lists those within 3.6 Å of the guest, by their x, y and z from it in Å. band is at the one k-point, and gives each image's distance of the guest from its start in Å, and its energy in eV. Of the other bands, an unfinished one was usually stopped as too high, so its top is no saddle, and one to no well ends under 0.05 eV below its top. band's_warnings are the program's own codes. estimated_change_at_a_relaxed_volume_eV comes from the pressures and the bulk modulus, and isn't included in any value.", "lab_check": "This missed its check. It rests on three loose measurements of Cu's activation energy, with a mark of 25% on average. The last probably includes the energy of solution, and our mean top over the element is 58% under it. We found no value that we could use for amorphous Ta–N, Ta–Si–N, Ti–Si–N, W–N or a carbide. In 32 scored cases in metallic glasses the same barrier was on average 53% off, and too low in all. So these single hops' barriers and rates shouldn't be taken for those of long-range diffusion. No solution energy was checked.", "known_errors": "Sites differ, so in nitrides and carbides a case's mean solution energy has a standard error of about 0.24 eV (34% of its typical size), and its mean barrier one of 0.23 eV (18%). In other hosts those are 0.16 eV (26%) and 0.18 eV (16%). A missed path leaves a barrier too high, and a missed site leaves a solution energy too high and usually its barrier too low. A settling of the glass that no run exposed counts as binding, and leaves a solution energy too low. The later rounds of the search lowered the first round's top by over 0.1 eV in 161 of 791 voids. In 5% of hops the motion across the top is chiefly the host's, so the barrier of the guest's own step may differ. In 15 cases, a search twice as hard from another seed moved 90 solution energies by a mean of 0.24 eV (31% of their mean size): 22 down and 14 up by over 0.1 eV, and at worst by 2.0. It moved 88 barriers by a mean of 0.29 eV (22% of their mean size): 22 down and 24 up by over 0.1 eV, and at worst by 2.5. It moved those 15 cases' mean barriers by a mean of 0.16 eV (12% of their mean size). Going from the one k-point to the mesh moved 1309 barriers of voids and vacancies by a mean of 0.05 eV (5% of their mean size), and a 3×3×3 mesh then moved 16 voids' barriers by a mean of 0.02 eV (1% of their mean size). VASP's r²SCAN, on the same structures, differed from 23 barriers by a mean of 0.005 eV (0.5% of their mean size). The test of a top's order left 13 voids' barriers unchanged, 12 of them in metallic glasses. Three more, in trial cells of nitrides, gave no comparison, as the repeat found a lower start. No larger cell was tried.", "the_host": {"cells": "3 periodic cells with no surface, chosen from four or five for a low energy and no strong Bragg peak, though so small a cell can be partly ordered or demixed. Learned potentials quenched them from the melt (NEP89, under 1 GPa, at about 100 and 500 K/ps). The learned PET-MAD-S 1.6 annealed each briefly and kept whichever of 450 or more local disturbances, swaps of unlike atoms among them, lowered it, and r²SCAN relaxed it to about zero stress. Such a glass can still settle further, and a deposited film can be more porous, less pure or crystalline.", "atoms_in_a_cell": {"B": 80, "Ti": 40}, "in_r²SCAN_without_spin": {"density_g_cm3": 4.17, "one_cell's_rough_bulk_modulus_GPa": 210, "states_at_the_Fermi_level_per_eV_and_atom": 0.28, "mean_Bader_charges_e": {"B": -0.72, "Ti": 1.43}}}, "over_the_voids": {"solution_energy_eV": {"count": 6, "mean": {"r²SCAN": -0.29, "PBEsol": -0.47, "RPBE": -0.27}, "r²SCAN's_range": [-1.59, 0.63], "r²SCAN's_standard_error": 0.34, "methods'_agreement_beyond_0.05_eV": {"on_each_member's_sign": {"agree": 6, "disagree": 0}, "on_each_pair's_order": {"agree": 13, "disagree": 0, "too_close_to_tell": 2}}}, "barrier_eV": {"count": 6, "mean": {"r²SCAN": 1.24, "PBEsol": 1.22, "RPBE": 1.18}, "r²SCAN's_range": [0.49, 2.7], "r²SCAN's_standard_error": 0.35, "methods'_agreement_beyond_0.05_eV": {"on_each_member's_sign": {"agree": 6, "disagree": 0}, "on_each_pair's_order": {"agree": 14, "disagree": 0, "too_close_to_tell": 1}}}, "top_over_the_element_eV": {"count": 6, "mean": {"r²SCAN": 0.96, "PBEsol": 0.75, "RPBE": 0.91}, "r²SCAN's_range": [0.51, 1.16], "r²SCAN's_standard_error": 0.1, "methods'_agreement_beyond_0.05_eV": {"on_each_member's_sign": {"agree": 6, "disagree": 0}, "on_each_pair's_order": {"agree": 10, "disagree": 1, "too_close_to_tell": 4}}}}, "voids": [{"cell": 1, "doubts": ["Some of these results are doubtful; see the notes after them."], "solution_energy_eV": {"r²SCAN": -1.59, "PBEsol": -1.75, "RPBE": -1.5}, "barrier_eV": {"r²SCAN": 2.7, "PBEsol": 2.71, "RPBE": 2.62}, "top_over_the_element_eV": {"PBEsol": 0.97, "RPBE": 1.13}, "end_over_start_eV": {"r²SCAN": 1.81, "PBEsol": 1.94, "RPBE": 1.75}, "barrier_in_VASP_on_the_same_structures_eV": {"r²SCAN": 2.69}, "log10_of_the_hop's_rate_per_s": {"100 °C": {"r²SCAN": -23.6, "PBEsol": -23.7, "RPBE": -22.5, "spread": 1.2}, "400 °C": {"r²SCAN": -7.1, "PBEsol": -7.2, "RPBE": -6.5, "spread": 0.7}}, "host_settled_by_eV": {"r²SCAN": 1.11}, "in_r²SCAN": {"start's_distance_from_the_void_Å": 1.9, "at_the_start": {"neighbours": {"B": {"count": 3, "shortest_Å": 1.69, "mean_Å": 1.74}, "Ti": {"count": 5, "shortest_Å": 2.19, "mean_Å": 2.44}}, "charge_e": -0.78, "volume_Å³": 9.6, "moment_μB": 0.0}, "host_atoms_displaced_over_1_Å_at_the_start": {"B": 2}, "rise_in_the_cell's_pressure_on_insertion_GPa": 0.32, "estimated_change_at_a_relaxed_volume_eV": {"solution_energy": 0.0, "barrier": -0.01}, "at_the_top": {"neighbours": {"B": {"count": 3, "shortest_Å": 1.71, "mean_Å": 1.82}, "Ti": {"count": 3, "shortest_Å": 1.98, "mean_Å": 2.01}}, "charge_e": -1.06, "volume_Å³": 9.6, "moment_μB": 0.0}, "moving_most_across_the_top": "the guest", "at_the_end": {"neighbours": {"B": {"count": 3, "shortest_Å": 1.71, "mean_Å": 1.77}, "Ti": {"count": 5, "shortest_Å": 2.06, "mean_Å": 2.32}}, "charge_e": -0.94, "volume_Å³": 9.6, "moment_μB": 0.0}, "jump_Å": 3.56, "neighbours_left_behind": 6, "other_atoms_that_moved_over_1_Å": ["B 1.4"], "band": [[0.0, 0.0], [0.2, 0.84], [1.1, 2.62], [1.5, 2.25], [2.2, 2.34], [2.8, 2.48], [3.5, 2.18], [4.2, 0.68], [4.1, 1.06], [3.6, 1.84]], "band's_warnings": ["neb_end_point"], "other_bands'_tops_eV": ["2.73", "2.76", "2.76 (unfinished)", "2.76 (unfinished)", "3.28 (unfinished)"], "moved_with_spin": false, "rise_in_the_cell's_pressure_from_start_to_top_GPa": 0.49}, "notes_on_the_results": {"doubts": ["The host settled by 1.1 eV around this guest, so its cell is no longer quite the one that other guests met."]}}, {"cell": 1, "doubts": ["Some of these results are doubtful; see the notes after them."], "solution_energy_eV": {"r²SCAN": -0.64, "PBEsol": -0.72, "RPBE": -0.58}, "barrier_eV": {"r²SCAN": 1.44, "PBEsol": 1.45, "RPBE": 1.33}, "top_over_the_element_eV": {"r²SCAN": 0.81, "PBEsol": 0.72, "RPBE": 0.75}, "end_over_start_eV": {"r²SCAN": 1.31, "PBEsol": 1.29, "RPBE": 1.19}, "log10_of_the_hop's_rate_per_s": {"100 °C": {"r²SCAN": -6.6, "PBEsol": -6.6, "RPBE": -5.0, "spread": 1.6}, "400 °C": {"r²SCAN": 2.4, "PBEsol": 2.3, "RPBE": 3.2, "spread": 0.9}}, "host_settled_by_eV": {"r²SCAN": 2.33}, "in_r²SCAN": {"start's_distance_from_the_void_Å": 2.1, "at_the_start": {"neighbours": {"B": {"count": 4, "shortest_Å": 1.7, "mean_Å": 1.73}, "Ti": {"count": 4, "shortest_Å": 2.23, "mean_Å": 2.34}}, "charge_e": -0.56, "volume_Å³": 8.0, "moment_μB": 0.0, "atoms_near": "B -0.78 0.87 -1.24; B 0.13 -1.68 0.27; B -0.44 -0.35 1.61; B 0.77 0.79 1.44; Ti 1.41 1.63 -0.55; Ti 0.43 -0.79 -2.17; Ti -2.14 -0.99 -0.24; Ti -1.48 1.69 0.85; B 1.81 -2.32 -0.18; B -0.62 2.65 -1.16; B -2.00 -0.19 2.25; B 2.99 0.03 -0.55; B 0.88 -0.15 2.94; B -1.05 -2.91 -0.36; B -1.83 -0.32 -2.51; B 0.24 3.14 0.44; B 1.44 2.40 1.53; B 2.38 0.57 -2.26; B 0.43 -3.34 0.55; B -1.43 -2.31 -2.14; Ti 2.95 0.52 1.77; B -3.34 1.01 -0.30; B 3.21 -1.47 0.28"}, "host_atoms_displaced_over_1_Å_at_the_start": {"B": 2, "Ti": 1}, "rise_in_the_cell's_pressure_on_insertion_GPa": 1.02, "estimated_change_at_a_relaxed_volume_eV": {"solution_energy": 0.02, "barrier": 0.0}, "at_the_top": {"neighbours": {"B": {"count": 3, "shortest_Å": 1.64, "mean_Å": 1.76}, "Ti": {"count": 4, "shortest_Å": 2.16, "mean_Å": 2.26}}, "charge_e": -0.92, "volume_Å³": 9.1, "moment_μB": 0.0, "atoms_near": "B 0.29 0.92 -1.32; B 0.36 -0.53 1.66; B -0.99 -0.43 -1.54; Ti -1.44 -1.49 0.59; Ti 1.24 -1.19 -1.43; Ti -0.81 1.42 1.65; Ti 2.03 1.08 0.38; B 0.18 2.40 -0.37; B 0.97 -2.08 1.05; B -2.58 0.65 0.52; B -2.59 -0.07 -1.01; B -0.07 0.27 -2.92; B 1.47 0.36 2.58; B -1.17 -0.54 2.87; B 1.05 2.74 1.25; B -2.64 0.00 2.05; B -0.53 -3.17 -1.10; B -0.24 -3.35 0.59; B -1.46 3.03 -0.75; B 3.19 0.22 -1.38"}, "moving_most_across_the_top": "the guest", "at_the_end": {"neighbours": {"B": {"count": 4, "shortest_Å": 1.71, "mean_Å": 1.83}, "Ti": {"count": 4, "shortest_Å": 2.16, "mean_Å": 2.45}}, "charge_e": -0.73, "volume_Å³": 9.4, "moment_μB": 0.0}, "jump_Å": 2.19, "neighbours_left_behind": 4, "other_atoms_that_moved_over_1_Å": ["B 2.1", "Ti 1.0"], "band": [[0.0, 0.0], [0.5, 0.78], [1.2, 1.57], [1.6, 1.33], [2.7, 0.88], [3.0, 0.5], [2.3, 1.04], [1.8, 0.9], [1.8, 1.19], [2.2, 1.44]], "band's_warnings": ["neb_end_point"], "other_bands'_tops_eV": ["1.57", "1.57", "1.58", "1.58", "1.58", "2.86 (unfinished)"], "moved_with_spin": false, "rise_in_the_cell's_pressure_from_start_to_top_GPa": 0.48}, "notes_on_the_results": {"doubts": ["The host settled by 2.3 eV around this guest, so its cell is no longer quite the one that other guests met."]}}, {"cell": 2, "doubts": ["Some of these results are doubtful; see the notes after them."], "solution_energy_eV": {"r²SCAN": -0.15, "PBEsol": -0.36, "RPBE": -0.13}, "barrier_eV": {"r²SCAN": 0.66, "PBEsol": 0.65, "RPBE": 0.62}, "top_over_the_element_eV": {"r²SCAN": 0.51, "PBEsol": 0.29, "RPBE": 0.48}, "end_over_start_eV": {"r²SCAN": 0.3, "PBEsol": 0.42, "RPBE": 0.28}, "log10_of_the_hop's_rate_per_s": {"100 °C": {"r²SCAN": 3.9, "PBEsol": 4.1, "RPBE": 4.6, "spread": 0.7}, "400 °C": {"r²SCAN": 8.2, "PBEsol": 8.3, "RPBE": 8.5, "spread": 0.3}}, "host_settled_by_eV": {"r²SCAN": 0.52}, "in_r²SCAN": {"start's_distance_from_the_void_Å": 1.3, "at_the_start": {"neighbours": {"B": {"count": 5, "shortest_Å": 1.78, "mean_Å": 1.81}, "Ti": {"count": 5, "shortest_Å": 2.32, "mean_Å": 2.63}}, "charge_e": -0.24, "volume_Å³": 8.4, "moment_μB": 0.0, "atoms_near": "B 1.75 -0.29 -0.19; B -0.20 1.74 -0.32; B 1.25 1.18 0.51; B -0.58 -0.78 1.54; B 0.68 -0.84 -1.52; Ti 0.22 -2.30 0.17; Ti -0.45 1.51 1.98; Ti -2.27 0.69 -0.93; B -2.09 -0.11 1.71; Ti 1.75 -0.55 2.21; Ti 1.67 1.51 -1.79; B 2.62 -0.66 -1.54; B 0.01 -2.20 2.36; B -0.34 2.74 -1.70; B 1.86 1.71 2.04; B 1.32 2.96 0.82; B 0.51 -0.90 -3.19; B -2.76 1.53 1.36"}, "host_atoms_displaced_over_1_Å_at_the_start": {"B": 1}, "rise_in_the_cell's_pressure_on_insertion_GPa": 0.31, "estimated_change_at_a_relaxed_volume_eV": {"solution_energy": 0.01, "barrier": 0.0}, "at_the_top": {"neighbours": {"B": {"count": 2, "shortest_Å": 1.72, "mean_Å": 1.74}, "Ti": {"count": 4, "shortest_Å": 2.16, "mean_Å": 2.4}}, "charge_e": -0.59, "volume_Å³": 10.3, "moment_μB": 0.0, "atoms_near": "B -0.93 0.62 1.31; B 0.59 -0.05 1.66; Ti 1.39 -1.61 0.35; B 1.72 0.00 -1.35; Ti -1.31 1.56 -0.89; Ti -0.30 -0.86 -2.29; Ti -1.93 -1.92 -0.24; B 2.75 0.56 -0.08; B -2.63 -0.14 -1.38; B -0.02 -2.80 -1.04; B 2.22 1.99 0.65; B 1.14 -1.44 2.51; B -0.28 -3.06 0.85; Ti -1.17 -1.49 2.57; B -1.72 2.24 1.56; Ti 0.60 2.30 2.19; B 1.04 3.11 0.03; Ti -3.19 0.30 0.92; B 1.67 -0.05 -3.03; B -1.89 0.68 2.85; B -0.84 1.29 -3.23"}, "moving_most_across_the_top": "B, 2.2 Å from the guest", "at_the_end": {"neighbours": {"B": {"count": 2, "shortest_Å": 1.68, "mean_Å": 1.7}, "Ti": {"count": 5, "shortest_Å": 2.26, "mean_Å": 2.35}}, "charge_e": -0.88, "volume_Å³": 11.4, "moment_μB": 0.0}, "jump_Å": 2.16, "neighbours_left_behind": 7, "other_atoms_that_moved_over_1_Å": [], "band": [[0.0, 0.0], [0.0, 0.04], [0.1, 0.17], [0.5, 0.46], [1.2, 0.67], [1.4, 0.75], [1.9, 0.5], [2.2, 0.3]], "other_bands'_tops_eV": ["0.75", "1.07", "1.07 (unfinished)", "1.61 (unfinished)", "1.90 (unfinished)", "2.60 (unfinished)"], "moved_with_spin": false, "rise_in_the_cell's_pressure_from_start_to_top_GPa": 0.09}, "notes_on_the_results": {"doubts": ["The host settled by 0.5 eV around this guest, so its cell is no longer quite the one that other guests met."]}}, {"cell": 2, "doubts": ["Some of these results are doubtful; see the notes after them."], "solution_energy_eV": {"r²SCAN": -0.58, "PBEsol": -0.77, "RPBE": -0.52}, "barrier_eV": {"r²SCAN": 1.63, "PBEsol": 1.52, "RPBE": 1.53}, "top_over_the_element_eV": {"r²SCAN": 1.05, "PBEsol": 0.75, "RPBE": 1.01}, "end_over_start_eV": {"r²SCAN": 1.44, "PBEsol": 1.49, "RPBE": 1.36}, "log10_of_the_hop's_rate_per_s": {"100 °C": {"r²SCAN": -9.1, "PBEsol": -7.7, "RPBE": -7.7, "spread": 1.4}, "400 °C": {"r²SCAN": 0.9, "PBEsol": 1.7, "RPBE": 1.7, "spread": 0.8}}, "host_settled_by_eV": {"r²SCAN": 0.52}, "in_r²SCAN": {"start's_distance_from_the_void_Å": 2.4, "at_the_start": {"neighbours": {"B": {"count": 3, "shortest_Å": 1.63, "mean_Å": 1.7}, "Ti": {"count": 4, "shortest_Å": 2.14, "mean_Å": 2.32}}, "charge_e": -0.58, "volume_Å³": 10.1, "moment_μB": 0.0, "atoms_near": "B -0.63 -0.83 -1.26; B 1.45 -0.38 0.86; B -1.57 -0.77 0.18; Ti -0.44 0.06 2.10; Ti 1.64 -0.57 -1.37; Ti 0.04 -2.40 0.57; Ti -1.56 1.67 -0.96; B 2.20 1.31 0.28; B -2.66 0.23 1.00; B 0.21 -2.37 -1.69; B 1.90 0.49 2.32; B 2.29 -1.96 0.47; B -1.87 -0.45 -2.47; B -2.13 1.83 1.43; B -0.17 -1.14 -2.94; B 1.43 2.61 1.33; B 1.74 -2.86 -0.96; B 2.85 1.27 -1.55"}, "host_atoms_displaced_over_1_Å_at_the_start": {"B": 1}, "rise_in_the_cell's_pressure_on_insertion_GPa": 0.37, "estimated_change_at_a_relaxed_volume_eV": {"solution_energy": 0.01, "barrier": -0.01}, "at_the_top": {"neighbours": {"B": {"count": 3, "shortest_Å": 1.75, "mean_Å": 1.76}, "Ti": {"count": 4, "shortest_Å": 2.41, "mean_Å": 2.57}}, "charge_e": -0.23, "volume_Å³": 9.3, "moment_μB": 0.0, "atoms_near": "B -0.89 -1.35 -0.67; B 1.71 -0.07 0.42; B 0.52 0.58 1.58; B 1.03 -1.71 1.31; Ti -2.29 0.51 -0.53; Ti 1.24 -1.84 -0.94; B -0.42 2.17 -1.22; Ti -0.98 -1.02 2.24; B 2.38 0.09 -1.29; Ti 1.74 2.19 -0.22; B -2.24 -1.91 0.24; B -0.76 2.92 0.53; B 1.35 -0.71 2.72; B 0.00 1.43 -2.84; B -0.61 -2.20 -2.33; B -2.70 0.71 1.77; B -2.34 -1.53 -1.77; B 1.85 1.08 -2.55; B 0.38 0.83 3.28; B 3.39 0.36 0.08; B -3.18 -0.92 1.30; B -2.59 2.27 0.88; B -1.94 2.90 -0.71"}, "moving_most_across_the_top": "the guest", "at_the_end": {"neighbours": {"B": {"count": 5, "shortest_Å": 1.71, "mean_Å": 1.86}, "Ti": {"count": 2, "shortest_Å": 2.32, "mean_Å": 2.45}}, "charge_e": -0.48, "volume_Å³": 10.0, "moment_μB": 0.0}, "jump_Å": 2.74, "neighbours_left_behind": 6, "other_atoms_that_moved_over_1_Å": [], "band": [[0.0, 0.0], [0.0, 0.05], [0.1, 0.22], [0.1, 0.5], [0.6, 0.84], [1.3, 1.51], [1.7, 1.31], [1.9, 1.16], [2.1, 1.02], [2.2, 0.84], [2.7, 1.27]], "band's_warnings": ["neb_end_point"], "other_bands'_tops_eV": ["1.51", "1.58", "1.80 (unfinished)", "1.99 (unfinished)", "2.54 (unfinished)"], "moved_with_spin": false, "rise_in_the_cell's_pressure_from_start_to_top_GPa": -0.27}, "notes_on_the_results": {"doubts": ["The host settled by 0.5 eV around this guest, so its cell is no longer quite the one that other guests met."]}}, {"cell": 3, "solution_energy_eV": {"r²SCAN": 0.6, "PBEsol": 0.34, "RPBE": 0.54}, "barrier_eV": {"r²SCAN": 0.49, "PBEsol": 0.54, "RPBE": 0.47}, "top_over_the_element_eV": {"r²SCAN": 1.09, "PBEsol": 0.88, "RPBE": 1.01}, "end_over_start_eV": {"r²SCAN": -0.36, "PBEsol": 0.07, "RPBE": -0.26}, "log10_of_the_hop's_rate_per_s": {"100 °C": {"r²SCAN": 6.2, "PBEsol": 5.6, "RPBE": 6.5, "spread": 0.9}, "400 °C": {"r²SCAN": 9.5, "PBEsol": 9.1, "RPBE": 9.6, "spread": 0.5}}, "in_r²SCAN": {"start's_distance_from_the_void_Å": 0.2, "at_the_start": {"neighbours": {"B": {"count": 3, "shortest_Å": 1.71, "mean_Å": 1.72}, "Ti": {"count": 4, "shortest_Å": 2.16, "mean_Å": 2.26}}, "charge_e": -0.77, "volume_Å³": 8.7, "moment_μB": 0.0}, "host_atoms_displaced_over_1_Å_at_the_start": {}, "rise_in_the_cell's_pressure_on_insertion_GPa": 0.76, "estimated_change_at_a_relaxed_volume_eV": {"solution_energy": -0.01, "barrier": 0.0}, "at_the_top": {"neighbours": {"B": {"count": 3, "shortest_Å": 1.69, "mean_Å": 1.84}, "Ti": {"count": 4, "shortest_Å": 2.24, "mean_Å": 2.33}}, "charge_e": -0.51, "volume_Å³": 8.5, "moment_μB": 0.0, "atoms_near": "B -0.07 -0.74 1.51; B -0.85 1.46 -0.41; B -1.37 -1.51 0.48; B 1.97 -0.43 -0.71; Ti -0.57 -0.07 -2.17; Ti 1.71 0.95 1.24; B 0.55 2.00 -1.13; Ti 0.71 -2.25 -0.10; Ti -1.97 0.51 1.29; B -2.32 1.10 -1.12; B 1.43 -1.34 2.05; B -1.43 -2.34 -1.10; B 1.54 -1.45 -2.10; B 2.76 -1.02 0.82; B -0.18 -2.40 -2.39; B -2.43 2.58 0.04"}, "moving_most_across_the_top": "the guest", "at_the_end": {"neighbours": {"B": {"count": 3, "shortest_Å": 1.66, "mean_Å": 1.7}, "Ti": {"count": 4, "shortest_Å": 2.17, "mean_Å": 2.3}}, "charge_e": -0.94, "volume_Å³": 9.7, "moment_μB": 0.0}, "jump_Å": 2.56, "neighbours_left_behind": 4, "other_atoms_that_moved_over_1_Å": [], "band": [[0.0, 0.0], [0.2, 0.22], [0.7, 0.56], [1.1, 0.42], [1.5, 0.5], [2.1, -0.02], [2.4, -0.28], [2.6, -0.38]], "other_bands'_tops_eV": ["0.56", "0.95", "1.14 (unfinished)", "1.14 (unfinished)"], "moved_with_spin": false, "rise_in_the_cell's_pressure_from_start_to_top_GPa": 0.07}}, {"cell": 3, "solution_energy_eV": {"r²SCAN": 0.63, "PBEsol": 0.46, "RPBE": 0.56}, "barrier_eV": {"r²SCAN": 0.53, "PBEsol": 0.45, "RPBE": 0.51}, "top_over_the_element_eV": {"r²SCAN": 1.16, "PBEsol": 0.91, "RPBE": 1.07}, "end_over_start_eV": {"r²SCAN": -0.01, "PBEsol": 0.07, "RPBE": 0.03}, "log10_of_the_hop's_rate_per_s": {"100 °C": {"r²SCAN": 5.7, "PBEsol": 6.8, "RPBE": 6.0, "spread": 1.1}, "400 °C": {"r²SCAN": 9.2, "PBEsol": 9.7, "RPBE": 9.4, "spread": 0.5}}, "in_r²SCAN": {"start's_distance_from_the_void_Å": 0.4, "at_the_start": {"neighbours": {"B": {"count": 5, "shortest_Å": 1.64, "mean_Å": 1.75}, "Ti": {"count": 4, "shortest_Å": 2.28, "mean_Å": 2.5}}, "charge_e": -0.5, "volume_Å³": 7.7, "moment_μB": 0.0}, "host_atoms_displaced_over_1_Å_at_the_start": {}, "rise_in_the_cell's_pressure_on_insertion_GPa": 1.0, "estimated_change_at_a_relaxed_volume_eV": {"solution_energy": -0.02, "barrier": 0.0}, "at_the_top": {"neighbours": {"B": {"count": 5, "shortest_Å": 1.67, "mean_Å": 1.76}, "Ti": {"count": 4, "shortest_Å": 2.21, "mean_Å": 2.56}}, "charge_e": -0.65, "volume_Å³": 8.1, "moment_μB": 0.0, "atoms_near": "B 1.62 -0.33 -0.22; B -0.74 1.04 1.09; B -0.99 -0.76 1.24; B 0.65 -1.69 0.23; B 1.01 1.34 0.77; Ti -0.14 -0.99 -1.96; Ti 0.97 -0.53 2.25; B -1.02 1.13 -2.16; Ti 1.22 1.64 -1.68; B 2.65 0.88 0.48; Ti -2.86 -0.17 -0.03; B -1.89 2.15 0.20; B 0.35 1.62 2.41; B -0.94 2.59 -1.20; B -2.19 -0.10 -2.21; Ti -1.60 -2.91 0.15; B -2.42 -1.26 1.98; B 1.96 2.77 0.21; B -2.26 -1.75 -1.86; B -1.07 -1.40 2.93; Ti -0.25 3.30 1.06; B 1.33 -0.07 -3.31; Ti -1.52 0.81 3.16"}, "moving_most_across_the_top": "the guest", "at_the_end": {"neighbours": {"B": {"count": 4, "shortest_Å": 1.62, "mean_Å": 1.76}, "Ti": {"count": 4, "shortest_Å": 2.19, "mean_Å": 2.4}}, "charge_e": -0.55, "volume_Å³": 8.5, "moment_μB": 0.0}, "jump_Å": 2.02, "neighbours_left_behind": 6, "other_atoms_that_moved_over_1_Å": [], "band": [[0.0, 0.0], [0.6, 0.05], [0.9, 0.11], [1.3, 0.49], [1.6, 0.53], [1.8, 0.22], [2.0, 0.02]], "band's_warnings": ["neb_end_point"], "other_bands'_tops_eV": ["0.53", "0.66", "0.73", "1.01 (unfinished)", "1.18 (unfinished)"], "moved_with_spin": false, "rise_in_the_cell's_pressure_from_start_to_top_GPa": -0.15}}], "run_times": ["a search for paths on the learned potential PET-MAD-S 1.6 (121 atoms): 4,520 s on 16 vCPUs (AMD EPYC).", "r²SCAN relaxations and elastic bands in our DFT code, for a guest in a void, 19 runs (121 atoms): 25 to 82 s each on one H100.", "searches for saddles and their ends with a learned potential, and not DFT, 10 runs (121 atoms): 55 to 233 s each on one shared H100.", "a search for paths on the learned potential PET-MAD-S 1.6, 3 runs (121 atoms): 1,626 to 2,182 s each on 4 vCPUs (AMD EPYC).", "searches for lower electronic states, and single points in r²SCAN, PBEsol and RPBE, in our DFT code, 11 runs (120 to 121 atoms): 20 to 87 s each on one H100.", "r²SCAN relaxation of an element's crystal in our DFT code (12 atoms): 8 s on 8 vCPUs (AMD EPYC).", "PBEsol relaxation of an element's crystal in our DFT code (12 atoms): 7 s on 8 vCPUs (AMD EPYC).", "RPBE relaxation of an element's crystal in our DFT code (12 atoms): 7 s on 8 vCPUs (AMD EPYC).", "searches for lower electronic states, and single points in r²SCAN, PBEsol and RPBE, in our DFT code, 2 runs (120 atoms): 23 to 28 s each on one H200."]}